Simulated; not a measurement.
{"formula": "Fe3C", "space_group": "Pnma", "property": "the thermal expansion, the Grüneisen parameter, and the volume and bulk modulus when warm", "method": {"name": "quasi-harmonic phonons, starting from the crystal as relaxed in r²SCAN", "program": "The DFT code; the learned potential PET-OMat", "settings": {"functional": "PBEsol", "axes": false}, "run_in": "PBEsol", "by_quantity": ["bulk modulus: PBEsol, Reuss's bound at 300 K, on the crystal relaxed again in that", "Grüneisen parameter: PBEsol, quasi-harmonic to first order, at 300 K, on the crystal relaxed again in that", "heat capacity: PBEsol, quasi-harmonic to first order, at constant pressure, with the electrons' part, if any, at 300 K, on the crystal relaxed again in that", "linear thermal expansion: PBEsol, quasi-harmonic to first order, at 300 K, on the crystal relaxed again in that; a mean over directions", "mean linear thermal expansion: PBEsol, quasi-harmonic to first order, on the crystal relaxed again in that; a mean over directions"], "in_general": "Phonons at a few wavevectors are calculated with the crystal pulled and pushed, after relaxing it in the chosen functional. Grüneisen's relation gives the expansion, at the volume of 0 K. Further anharmonicity and magnetic disorder are left out. For 50 simple crystals at 300 K, PBEsol and r²SCAN were typically 5–10% off measurement, and one time in ten a quarter off (Adachi, 2009; Corruccini and Gniewek, 1961; others). The DFT code gives the forces and stresses. Our own scripts take the compliance and the phonons by finite differences, and sum over the modes. Learned potentials, on structures that they relaxed, usually guide the choice of wavevectors and swelling.", "caveats": ["Learned potentials only chose its wavevectors and screened its stability.", "This first-order formula was chosen here over the full quasi-harmonic one because it matched measured expansions better, and this crystal may have been among those compared."]}, "caution": "Some of these results are doubtful; see the notes after them.", "values": {"mean_linear_thermal_expansion_at_300_K_by_PBEsol_in_10⁻⁶/K": 7.4, "mean_linear_thermal_expansion_from_300_to_1000_K_by_PBEsol_in_10⁻⁶/K": 7.8, "mean_Grüneisen_parameter_at_300_K_by_PBEsol": 1.3, "thermal_pressure_coefficient_at_300_K_by_PBEsol_in_MPa/K": 5.11, "Reuss_bulk_modulus_at_300_K_by_PBEsol_in_GPa": "227.0 (and 232.7 at 0 K without vibrations)", "heat_capacity_at_constant_pressure_at_300_K_by_PBEsol_in_J/(K·mol_of_atoms)": 21.6, "volume_at_300_K_with_vibrations_by_PBEsol_in_Å³_per_atom": "9.09 (and 9.00 without them)", "mean_linear_thermal_expansion_at_300_K_in_the_full_quasi-harmonic_approximation_by_PBEsol_in_10⁻⁶/K": 7.6, "share_of_the_positive_part_of_the_expansion_at_300_K_that_modes_with_a_negative_Grüneisen_parameter_cancel_by_PBEsol_in_%": 0}, "structure": {"cell": {"a": 5.172, "b": 6.531, "c": 4.558}, "sites": [["Fe", "4c", 0.0393, 0.25, 0.1654], ["Fe", "8d", 0.1749, 0.0618, 0.663], ["C", "4c", 0.3738, 0.25, 0.9385]], "relaxed_in": "r²SCAN", "starting_structure": "a measured one from the Crystallography Open Database"}, "notes_on_the_results": {"notes": ["Thermal expansion, quasi-harmonic to first order, in the DFT code with PBEsol, after relaxing the crystal again in that method, to 9.00 Å³ per atom. Its largest moment there is 1.72 μB, where r²SCAN gave 2.45. The phonons are frozen waves at 4 special wavevectors, in supercells of up to 32 atoms, with the crystal pulled and pushed by up to 0.8%. As a check, a set that samples the zone more coarsely (one special wavevector, in a supercell of 32 atoms) gives a mean coefficient of 7.7 × 10⁻⁶/K and a mean Grüneisen parameter of 1.35. Both sets were chosen by the learned potential PET-OMat, which gives 15.4 × 10⁻⁶/K for the mean coefficient, on a structure that the potential relaxed and DFT didn't.", "At 300 K the mean linear coefficient is 7.4 × 10⁻⁶/K. The mean coefficient is 3.4 at 100 K, 6.3 at 200 K, 7.9 at 400 K, 8.0 at 500 K, 7.9 at 700 K, 7.4 at 1000 K and 6.8 at 1300 K, and averages 7.8 from 300 to 1000 K. The modes and the stiffness are kept as at 0 K, so a real crystal's coefficient usually rises further when hot.", "At 300 K the coefficient is the mean Grüneisen parameter, 1.30, times the heat capacity, 3.94 J/(K cm³), over three times the bulk modulus, 229.2 GPa by Reuss's bound, all at the volume that zero-point motion gives at 0 K. The first two multiply to the thermal pressure coefficient, by which the pressure rises at fixed volume: 5.11 MPa/K. The full quasi-harmonic approximation, which lets the crystal soften as it swells and here, as a simplification, takes each frequency as a straight line in the strain, gives 7.6 × 10⁻⁶/K, which is no surer.", "The lowest third of the modes, at 161 cm⁻¹ on average and with 94% of their kinetic energy on Fe, have a Grüneisen parameter of 1.49, and add 3.1 × 10⁻⁶/K to the mean coefficient. For the middle third (251 cm⁻¹, 95% on Fe) those are 1.34 and 2.6, and for the highest (479 cm⁻¹, 65% on C) 1.58 and 2.3. In the coarser set of wavevectors the parameters differ from these by up to 0.20, and the frequencies by up to 2%. The electrons add −0.6 × 10⁻⁶/K to the mean coefficient. No mode at these wavevectors has a negative Grüneisen parameter.", "Zero-point motion changes the static crystal's volume by +0.62%, and warming to 300 K by a further +0.40%, which makes 9.09 Å³ per atom. That takes the bulk modulus from the static crystal's 232.7 GPa to 227.0. The heat capacity at 300 K is 21.4 J/(K·mol of atoms) at constant volume, and 21.6 at constant pressure. Of each, 0.7 is the electrons'.", "The calculated modes' frequencies follow, in cm⁻¹ at the volume of 0 K, with each one's Grüneisen parameter under an even pressure in brackets. At q = (0, 1/2, 0), which stands for 25.0% of the zone: 2 × 54 (1.96), 2 × 102 (1.57), 2 × 143 (1.87), 2 × 164 (1.25), 2 × 174 (1.91), 2 × 191 (1.31), 2 × 193 (0.64), 2 × 206 (1.86), 2 × 207 (1.62), 2 × 226 (1.46), 2 × 246 (1.46), 2 × 248 (1.82), 2 × 253 (1.34), 2 × 272 (0.98), 2 × 275 (1.01), 2 × 296 (1.29), 2 × 316 (1.37), 2 × 345 (1.10), 2 × 431 (2.42), 2 × 447 (2.14), 2 × 508 (1.47), 2 × 526 (1.46), 2 × 620 (1.61), 2 × 641 (1.13). At q = (1/2, 1/2, 0), which stands for 25.0% of the zone: 4 × 118 (1.74), 4 × 143 (1.66), 4 × 186 (1.31), 4 × 211 (1.12), 4 × 222 (1.56), 4 × 238 (1.45), 4 × 259 (1.27), 4 × 297 (1.03), 4 × 327 (1.35), 4 × 432 (2.35), 4 × 518 (1.36), 4 × 633 (1.20). At q = (0, 1/2, 1/2), which stands for 25.0% of the zone: 2 × 117 (1.42), 2 × 122 (1.45), 2 × 154 (1.15), 2 × 160 (1.80), 2 × 163 (1.50), 2 × 176 (1.28), 2 × 184 (1.86), 2 × 202 (1.31), 2 × 203 (1.64), 2 × 221 (1.28), 2 × 222 (1.89), 2 × 244 (1.16), 2 × 249 (1.19), 2 × 265 (1.37), 2 × 285 (1.15), 2 × 293 (1.49), 2 × 318 (1.22), 2 × 351 (1.38), 2 × 425 (2.39), 2 × 447 (2.12), 2 × 515 (1.06), 2 × 524 (1.67), 2 × 626 (1.32), 2 × 638 (1.21). At q = (1/2, 1/2, 1/2), which stands for 25.0% of the zone: 4 × 130 (1.46), 4 × 168 (1.86), 4 × 178 (1.22), 4 × 193 (0.97), 4 × 201 (1.55), 4 × 232 (1.21), 4 × 253 (1.40), 4 × 300 (1.19), 4 × 330 (1.30), 4 × 433 (2.29), 4 × 521 (1.38), 4 × 636 (1.17). Here q is in the reciprocal axes of the conventional cell.", "In DFT the crystal is stable at the wavevectors that were calculated, near the volume that zero-point motion gives it, and hasn't been tested elsewhere. The electrons are smeared by 0.25 eV, which can hide an instability that comes from states near the Fermi level. The crystal is stable throughout the zone in the learned potential PET-OMat, on a structure that the potential relaxed and DFT didn't. Left out are defects, melting and other changes of phase, and any anharmonicity beyond the modes' shift with strain. The spins keep their order at 0 K, so what its loss does to the volume, which makes Invar and other magnets shrink, is left out too. In our test the first-order coefficient in plain PBEsol was 12% too low for Ti, and 14% for Cu."], "on_the_method": {"caveats": ["The crystal is stable throughout the zone in the learned potential PET-OMat, on a structure that the potential relaxed and DFT didn't. Left out are defects, melting and other changes of phase, and any anharmonicity beyond the modes' shift with strain. The spins keep their order at 0 K, so what its loss does to the volume, which makes Invar and other magnets shrink, is left out too. In our test the first-order coefficient in plain PBEsol was 12% too low for Ti, and 14% for Cu."]}}, "run_times": {"this_calculation": ["PBEsol single point, 25 runs (16 atoms, spin-polarised): from 15 s (72 k-points) to 66 s (280 k-points, 534 eV cutoff) on 4 vCPUs (AMD EPYC), summing to 19 min.", "PBEsol single point, 63 runs (spin-polarised): from 19 s (16 atoms, 560 k-points) to 8.1 min (32 atoms, 100 k-points) on 16 vCPUs, summing to 3.8 h.", "PBEsol relaxation (16 atoms, 240 k-points, spin-polarised, 11 steps): 1.9 min on 16 vCPUs (Intel Xeon).", "The learned potential PET-OMat, relaxation, and quasi-harmonic phonons in supercells (16-atom unit cell): 2.1 min on 4 vCPUs (AMD EPYC).", "Together these used 62 vCPU-hours."]}}